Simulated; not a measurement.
{"formula": "V12GaSi3", "space_group": "Pmmm", "property": "magnetic moments under pressure", "method": {"name": "r²SCAN, from cells of slightly less and more volume with the shape and atoms relaxed, at 0 K", "program": "dft", "known_error": "In our tests of r²SCAN on three strongly magnetic metals, the net moment's fall with pressure was within 12% of the measured one in two of them, but three times too small in YFe₂, and in 29 crystals whose d ln m/d ln V was 1 or more, another meta-GGA found no magnetic order in half, and typically differed by a factor of two in the rest."}, "caution": "The crystal's structure or ground state is in some doubt; see the notes after the results.", "values": {"log_moment_slope_with_log_volume": 0.75, "hydrostatic_bulk_modulus_GPa": 199}, "structure": {"cell": {"a": 4.693, "b": 4.702, "c": 9.391}, "sites": [["V", "2i", 0.2428, 0, 0], ["V", "2j", 0.2508, 0, 0.5], ["V", "2r", 0, 0.5, 0.1276], ["V", "2r", 0, 0.5, 0.3734], ["V", "4v", 0.5, 0.2462, 0.2546], ["Ga", "1f", 0.5, 0.5, 0], ["Si", "1h", 0.5, 0.5, 0.5], ["Si", "2q", 0, 0, 0.2508]], "relaxed_in": "r²SCAN", "starting_structure": "a calculated one from the Alexandria database"}, "ground_state": {"method": "r²SCAN", "program": "dft", "energy_above_hull_meV_per_atom": 14, "magnetic_order": "ferromagnetic"}, "notes_on_the_results": {"notes": ["With 2% less and more volume (steps of 0.02 in ln V), and the shape and atoms relaxed, in the same magnetic order, the pressure changes by +4.13 and −3.81 GPa, which is a bulk modulus of 199 GPa. Each 1% of volume changes a by 0.33%, b by 0.34% and c by 0.34%.", "The integral of the spin density's size, which is 0.24 μB per atom, changes by −1.47% when squeezed and by +1.52% when stretched, so d ln m/d ln V is 0.75. The net moment changes by −0.047 and +0.048 μB per formula unit.", "The remaining notes are on the crystal's structure and ground state.", "DFT often gives a metal weak moments that the real one lacks, so this one's may not be real."]}, "run_times": {"this_property": ["r²SCAN relaxation in a fixed cell, 6 runs (16 atoms, 448 k-points, spin-polarised): from 80 s (3 steps) to 3.8 min (5 steps) on 16 vCPUs (Intel Xeon), summing to 14 min."]}}